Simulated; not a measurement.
{"formula": "MnCo3P4", "space_group": "Pm", "property": "orbital make-up of the electronic states", "method": {"name": "r²SCAN, with Löwdin's projections of the states", "program": "our DFT code", "known_error": "In our tests on 61 crystals, our DFT code and VASP agreed within 0.05 eV on a centre and 1 point on a share nine times in ten, but another choice of orbitals often changes a share by 10 to 60% of itself, and typically moves a centre by 0.1 eV, or by 0.3 for an early metal's d and 0.7 for a metal's p."}, "notes": ["Our DFT code projects the states on free atoms' orbitals, made orthogonal by Löwdin's method, and our own script averages over energy, so counts and shares are approximate.", "A shell's centre is the mean energy of the middle 80% of its filled states, over all its element's atoms, and its marks are the means around their 10% and 90% points. Its count includes its share of the bonds, so a formally empty shell has one too.", "Energies are from the Fermi level, and states are counted down to −12 eV, or −17 for P 3p. A shell may have gaps between its marks, so its centre is a mean and needn't be a level. Weight in a distant band can pull a mark far out, and the centre too.", "Densities of states are of both spins, and are converged to about 5%, except beside narrow peaks and in dips. Those at the Fermi level are averaged over about 0.1 eV, so beside a steep edge they take in its tail.", "The rest of the states lies in shells that aren't named, such as most elements' outer s, or in no orbital, as between the atoms. Most metals' empty p shells aren't projected on, so their neighbours' counts and shares take in part of that weight.", "The remaining notes are on the crystal's structure and ground state.", "r²SCAN puts the magnetic metals Cr, Fe and Co too low in energy beside many of their compounds, so one that has been made can seem unstable, most of all where that element is among its competing phases.", "r²SCAN can give a metal moments that are too large, or that the real one lacks, and can choose the wrong order."], "caution": "The crystal's structure or ground state is in some doubt; see the notes after the results.", "values": {"filled_shells": {"Mn 3d": {"electrons_per_atom": 6.1, "centre_eV": -2.43, "lower_mark_eV": -5.6, "upper_mark_eV": -0.7}, "Co 3d": {"electrons_per_atom": 8.0, "centre_eV": -2.64, "lower_mark_eV": -5.2, "upper_mark_eV": -1.0}, "P 3p": {"electrons_per_atom": 3.5, "centre_eV": -5.35, "lower_mark_eV": -8.9, "upper_mark_eV": -2.6}}, "states_at_the_fermi_level_per_eV_per_atom": 0.19, "mean_states_per_eV_per_atom_in_ranges_from_the_fermi_level": {"−1.5 to 0 eV": 0.76, "−0.3 to 0 eV": 0.22, "0 to 0.3 eV": 0.35, "0 to 1.5 eV": 0.48}, "shares_at_the_fermi_level_percent": {"Co 3d": 47, "Mn 3d": 24, "P 3p": 20, "the rest": 8}, "states_at_the_fermi_level_per_eV_per_atom_of_its_element": {"Mn 3d": 0.37, "Co 3d": 0.24, "P 3p": 0.078}}, "structure": {"cell": {"a": 5.026, "b": 3.226, "c": 5.595, "beta": 90.16}, "sites": [["Mn", "1a", 0, 0, 0], ["Co", "1a", 0.4985, 0, 0.1057], ["Co", "1b", 0.5009, 0.5, 0.5093], ["Co", "1b", 1.0017, 0.5, 0.6008], ["P", "1a", 0.1853, 0, 0.3807], ["P", "1a", 0.6929, 0, 0.725], ["P", "1b", 0.3055, 0.5, 0.8849], ["P", "1b", 0.8064, 0.5, 0.2275]], "relaxed_in": "r²SCAN", "starting_structure": "a calculated one from the Open Quantum Materials Database"}, "ground_state": {"method": "r²SCAN", "program": "our DFT code", "energy_above_hull_meV_per_atom": 32, "magnetic_order": "ferromagnetic", "kind_of_order_is_decided_in_this_method": false}, "notes_on_the_results": {"notes": ["Within 1.5 eV of the Fermi level the density of states, per eV and atom and averaged over about 0.1 eV, is highest (1.52) at −1.45 eV. It stays above half of that from −2.98 to −0.78 eV, which reaches beyond those 1.5 eV. Within 1.5 eV of the Fermi level it is lowest (0.19) at the Fermi level.", "The remaining notes are on the crystal's structure and ground state.", "The magnetic order is undecided, since the lowest states are too close to rank with confidence."]}, "run_times": {"this_property": ["Our DFT code, r²SCAN single point with density of states (8 atoms, 539 k-points, 3,120-point k-mesh for the density of states, spin-polarised): 2.2 min on 16 vCPUs (AMD EPYC)."]}}